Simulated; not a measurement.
{"reaction": "SiF3(NHiPr) → SiHF3 + HN=CMe2", "what": "β-Hydride elimination from NHiPr in trifluoro(isopropylamino)silane, in the gas", "ligands": {"NHiPr": "isopropylamido"}, "about": "Each species is calculated as one uncharged molecule in vacuum, in its lowest form found, whatever its form in a real solid, liquid or vapour. Molecules are chosen to fill series, and some have never been made.", "series": ["β-Hydride elimination from X in SiF3X, in the gas", "β-Hydride elimination from NHiPr in Si(NHiPr)Z3, in the gas"], "method": {"program": "The DFT code, in Gaussian basis sets, with all electrons and scalar relativity (X2C).", "structures": "Shapes, conformers and spins were searched with the learned potential OrbMol-v2. The lowest few of each spin were then relaxed in PBE0-D3(BJ), which also gave the harmonic vibrations. That used x2c-TZVPPall on C and H, and the energies' basis on other atoms.", "energies": "Single points on those structures, each with a search for lower electronic states, in x2c-TZVPPall (quadruple zeta from K on) with added diffuse functions, and with no counterpoise correction. Open shells are unrestricted, and so is a singlet where that lowers it. Each species has the spin that is lowest in ωB97M-V, which is the main method. ωB97M(2) is a double hybrid.", "CCSD(T)": "On restricted Hartree–Fock orbitals, in x2c-TZVPPall, plus MP2's change on going to x2c-QZVPPall with added diffuse functions. Hf to Hg instead have cc-pwCVTZ-PP and cc-pwCVQZ-PP, with core potentials. The valence is correlated, with any shells just under it, and the rest is frozen. It isn't extrapolated to a complete basis.", "thermal_terms": "An ideal gas at 1 bar, of rigid rotors with PBE0-D3(BJ)'s unscaled harmonic vibrations. The entropy of modes under about 100 cm⁻¹ is damped by Grimme's formula. Only one conformer counts, so entropies and free energies of floppy molecules are rough. All the methods share these terms, and the spin–orbit shift.", "charges_and_bond_orders": "Intrinsic charges and spin populations come from the DFT code's own form of intrinsic atomic orbitals, and bond orders are Wiberg–Mayer indices in similar orbitals.", "spin_orbit_coupling": "Only degenerate radicals' first-order lowering is counted, from their PBE0 orbitals, or for a free atom from the DFT code's built-in PBE atom."}, "check_against_measurements": "This kind of step is unchecked, as the check had no such case. On 16 measured enthalpies of reductive elimination (of H2, CH4, SiH4 or a halogen, mostly from groups 13 and 14), ωB97M-V is off by a mean of 11 kJ/mol (3.7%), and passes the marks that were set beforehand.", "check_of_the_search": "Of 139 random reactions that were searched again, with 2.5 times the effort and other random starts, 0 of 263 species and 2 of 32 saddles came out over 4 kJ/mol lower. The largest fall in a barrier was 41 kJ/mol (13%). The reaction enthalpies moved by a mean of 0.1 kJ/mol (0.04%). That leaves out 1 whose repeat hadn't ended.", "products_less_reactants": {"enthalpy_at_298_K_kJ_per_mol": {"ωB97M-V": 156.9, "PBE0-D3(BJ)": 162.6, "r²SCAN-D4": 156.9, "ωB97M(2)": 154.8, "CCSD(T)": 153.8}, "agreement": "The 5 values agree on its sign. They span 9 kJ/mol, or 6% of ωB97M-V's.", "its_parts_kJ_per_mol": {"ωB97M-V electronic energy": 171.7, "spin–orbit shift": 0.0, "PBE0-D3(BJ) zero-point energy": -15.7, "heating to 298 K": 0.9}, "PBE0-D3(BJ)_entropy_at_298_K_J_per_mol_K": 160, "ωB97M-V_Gibbs_energy_at_1_bar_kJ_per_mol": {"298 K": 109, "500 K": 75, "700 K": 41}, "D3(BJ)_dispersion's_part_of_PBE0's_value_kJ_per_mol": 10.4}, "barrier": {"path": "One step, in the reactant's spin, in which a hydrogen moves from the ligand's β carbon to the centre, through a four-membered ring. No other mechanism was searched, and one may be faster.", "search": "It's the lowest found in 16 tries with the learned potential OrbMol-v2, refined in PBE0-D3(BJ). It was followed downhill to both sides in PBE0-D3(BJ) too.", "check_against_measurements": "This reaction counts as unchecked, as the check had too few cases like it. A check on 9 measured activation energies (of β-hydride elimination from alkyls of B, Al and Ga, and of the decay of SiH4, Si2H6 and GeH4) missed its marks, as only 5 gave a saddle in PBE0. With ωB97M-V added for such saddles, 9 of the same cases give one, and ωB97M-V is off by a mean of 10 kJ/mol (6.3%), and most on Si2H6, whose saddle lies under its products. Its changes between like molecules are 83% off, and too few are clear for a verdict.", "from_the_separate_reactants_to_the_saddle_without_tunnelling": {"enthalpy_at_298_K_kJ_per_mol": {"ωB97M-V": 283.9, "PBE0-D3(BJ)": 278.5, "r²SCAN-D4": 268.3, "ωB97M(2)": 291.3, "CCSD(T)": 299.3}, "agreement": "The 5 values agree on its sign. They span 31 kJ/mol, or 11% of ωB97M-V's.", "its_parts_kJ_per_mol": {"ωB97M-V electronic energy": 298.5, "spin–orbit shift": 0.0, "PBE0-D3(BJ) zero-point energy": -13.1, "heating to 298 K": -1.4}, "PBE0-D3(BJ)_entropy_at_298_K_J_per_mol_K": -13, "ωB97M-V_Gibbs_energy_at_1_bar_kJ_per_mol": {"298 K": 288, "500 K": 290, "700 K": 293}, "D3(BJ)_dispersion's_part_of_PBE0's_value_kJ_per_mol": -2.4}, "saddle_in_PBE0-D3(BJ)": {"imaginary_wavenumber_cm⁻¹": 574, "breaking": [{"bond": "C–H", "length_Å": 1.895, "order": 0.16}, {"bond": "Si–N", "length_Å": 1.836, "order": 0.56}], "forming": [{"bond": "Si–H", "length_Å": 1.609, "order": 0.55}], "moving_hydrogen's_intrinsic_charge_e": -0.27, "centre's_intrinsic_charge_e": 1.8, "atoms_Å": "Si 0.000 0.000 0.000; F -0.173 1.564 0.345; F -0.768 -1.200 0.740; F -1.004 0.055 -1.274; C 3.545 0.413 -0.039; C 2.380 -0.501 -0.134; C 2.494 -1.809 0.561; N 1.447 -0.352 -1.074; H 3.709 0.670 1.009; H 3.404 1.324 -0.616; H 4.441 -0.112 -0.383; H 1.097 -0.028 1.177; H 1.547 -2.342 0.583; H 3.209 -2.400 -0.029; H 2.890 -1.697 1.568; H 1.620 0.401 -1.729"}}, "rates": {"method": "Transition-state theory for this one path, with no tunnelling or recrossing. It's capped where the step or its reverse would outrun the collisions of hard spheres 5 Å across. It's the forward rate alone, in the high-pressure limit, so a small molecule at a reactor's pressure can be far slower, and a surface far faster. The rates aren't checked against measurements, and an error of 10 kJ/mol changes one 8-fold at 300 °C. The methods share their entropies, whose error can be tenfold too, and isn't in the spread.", "200 °C": {"log10_of_the_rate_per_s": {"ωB97M-V": -19.0, "PBE0-D3(BJ)": -18.4, "r²SCAN-D4": -17.3, "ωB97M(2)": -19.8, "CCSD(T)": -20.7}, "spread_across_methods_in_powers_of_ten": 3.4, "in_ωB97M-V": {"set_by": "the saddle", "ΔH_kJ_per_mol": 283, "log10_of_the_prefactor_of_exp(−ΔH/RT)_per_s": 12.3}}, "300 °C": {"log10_of_the_rate_per_s": {"ωB97M-V": -13.5, "PBE0-D3(BJ)": -13.0, "r²SCAN-D4": -12.0, "ωB97M(2)": -14.1, "CCSD(T)": -14.9}, "spread_across_methods_in_powers_of_ten": 2.8, "in_ωB97M-V": {"set_by": "the saddle", "ΔH_kJ_per_mol": 283, "log10_of_the_prefactor_of_exp(−ΔH/RT)_per_s": 12.3}}, "400 °C": {"log10_of_the_rate_per_s": {"ωB97M-V": -9.6, "PBE0-D3(BJ)": -9.1, "r²SCAN-D4": -8.3, "ωB97M(2)": -10.1, "CCSD(T)": -10.7}, "spread_across_methods_in_powers_of_ten": 2.4, "in_ωB97M-V": {"set_by": "the saddle", "ΔH_kJ_per_mol": 283, "log10_of_the_prefactor_of_exp(−ΔH/RT)_per_s": 12.4}}}, "species": [{"species": "SiF3(NHiPr)", "name": "trifluoro(isopropylamino)silane", "formula": "C3H8F3NSi", "spin": "singlet", "starts_relaxed": {"by the learned potential": 24, "by DFT, until clearly higher": 3}, "in_PBE0-D3(BJ)": {"bonds_to_the_centre": [{"ligand": "F", "count": 3, "distances_Å": {"Si–F": 1.578}, "bond_order": 0.67, "relaxed_force_constant_N_per_m": 568, "ligand's_intrinsic_charge_e": -0.56}, {"ligand": "NHiPr", "count": 1, "distances_Å": {"Si–N": 1.667}, "bond_order": 0.92, "relaxed_force_constant_N_per_m": 530, "ligand's_intrinsic_charge_e": -0.33}], "angles_degrees": {"F–Si–F": [104, 107, 109], "F–Si–N": [109, 112, 115]}, "centre's_charge_e": {"intrinsic": 1.99, "Bader": 3.29}, "dipole_moment_D": 3.13, "highest_filled_level_eV": -7.74, "orbital_gap_eV": 7.37, "zero_point_energy_kJ_per_mol": 316.9, "entropy_at_298_K_J_per_mol_K": 414, "strongest_harmonic_infrared_bands_[cm⁻¹,km/mol]": [[940, 93], [954, 190], [982, 166], [1077, 112], [1449, 102]], "atoms_Å": "Si 0.000 0.000 0.000; F -0.367 0.909 -1.236; F -1.393 -0.315 0.677; F 0.591 -1.367 -0.512; C 2.244 2.878 1.341; C 0.986 2.064 1.588; C 0.647 1.982 3.068; N 1.115 0.736 0.997; H 2.144 3.885 1.752; H 3.103 2.404 1.824; H 2.453 2.955 0.274; H 0.155 2.558 1.072; H 0.516 2.978 3.495; H -0.270 1.413 3.226; H 1.454 1.486 3.615; H 1.885 0.193 1.354"}}, {"species": "SiHF3", "name": "trifluorosilane", "formula": "HF3Si", "spin": "singlet", "starts_relaxed": {"by the learned potential": 16, "by DFT, until clearly higher": 3}, "in_PBE0-D3(BJ)": {"bonds_to_the_centre": [{"ligand": "H", "count": 1, "distances_Å": {"Si–H": 1.46}, "bond_order": 0.88, "relaxed_force_constant_N_per_m": 318, "ligand's_intrinsic_charge_e": -0.18}, {"ligand": "F", "count": 3, "distances_Å": {"Si–F": 1.573}, "bond_order": 0.69, "relaxed_force_constant_N_per_m": 591, "ligand's_intrinsic_charge_e": -0.55}], "angles_degrees": {"F–Si–F": [108], "F–Si–H": [111]}, "centre's_charge_e": {"intrinsic": 1.83, "Bader": 3.2}, "dipole_moment_D": 1.34, "highest_filled_level_eV": -11.26, "orbital_gap_eV": 11.25, "zero_point_energy_kJ_per_mol": 47.0, "entropy_at_298_K_J_per_mol_K": 278, "strongest_harmonic_infrared_bands_[cm⁻¹,km/mol]": [[414, 66], [828, 40], [849, 79], [992, 492], [2356, 57]], "atoms_Å": "Si 0.000 0.000 0.000; H 1.068 -0.788 -0.609; F 0.428 1.508 0.130; F -0.339 -0.542 1.437; F -1.306 -0.068 -0.873"}}, {"species": "HN=CMe2", "name": "2-propanimine", "formula": "C3H7N", "smiles": "CC(C)=N", "spin": "singlet"}], "run_times": ["search over shapes, conformers and spins, with the learned potential OrbMol-v2, 3 runs (5 to 16 atoms): 10 to 27 s each on 4 vCPUs (AMD EPYC).", "PBE0-D3(BJ) relaxations and vibrations, in the DFT code (16 atoms): 102 s on 8 vCPUs (AMD EPYC).", "single points in four functionals, with PBE0's charges and bond orders, in the DFT code, 2 runs (16 atoms): 88 to 96 s each on 8 vCPUs (AMD EPYC).", "PBE0-D3(BJ) relaxations and vibrations, in the DFT code, 2 runs (5 to 11 atoms): 34 to 36 s each on 4 vCPUs (AMD EPYC).", "single points in four functionals, with PBE0's charges and bond orders, in the DFT code, 2 runs (5 to 11 atoms): 15 to 56 s each on 4 vCPUs (AMD EPYC).", "CCSD(T) in a triple-zeta basis, and MP2 in a quadruple-zeta one, in the DFT code, 2 runs (16 atoms): 187 to 264 s each on 16 vCPUs (AMD EPYC).", "CCSD(T) in a triple-zeta basis, and MP2 in a quadruple-zeta one, in the DFT code (5 atoms): 9 s on 4 vCPUs (AMD EPYC).", "CCSD(T) in a triple-zeta basis, and MP2 in a quadruple-zeta one, in the DFT code (11 atoms): 25 s on 8 vCPUs (AMD EPYC).", "search for the saddle point, with the learned potential OrbMol-v2 (16 atoms): 170 s on 4 vCPUs (AMD EPYC).", "PBE0-D3(BJ) saddle search and vibrations, in the DFT code (16 atoms): 286 s on 8 vCPUs (AMD EPYC)."]}